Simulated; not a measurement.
{"formula": "La6IrPt2N", "space_group": "P2_1/c", "property": "orbital make-up of the electronic states", "method": {"name": "r²SCAN, with Löwdin's projections of the states", "program": "our DFT code", "known_error": "In our tests on 61 crystals, our DFT code and VASP agreed within 0.05 eV on a centre and 1 point on a share nine times in ten, but another choice of orbitals often changes a share by 10 to 60% of itself, and typically moves a centre by 0.1 eV, or by 0.3 for an early metal's d and 0.7 for a metal's p."}, "notes": ["Our DFT code projects the states on free atoms' orbitals, made orthogonal by Löwdin's method, and our own script averages over energy, so counts and shares are approximate.", "A shell's centre is the mean energy of the middle 80% of its filled states, over all its element's atoms, and its marks are the means around their 10% and 90% points. Its count includes its share of the bonds, so a formally empty shell has one too.", "What a shell has below the lowest energy that is counted, as in the 2s bands of N, O and F, is left out, so its count can be short.", "Energies are from the Fermi level, and states are counted down to −12 eV. A shell may have gaps between its marks, so its centre is a mean and needn't be a level. Weight in a distant band can pull a mark far out, and the centre too.", "Densities of states are of both spins, and are converged to about 5%, except beside narrow peaks and in dips. Those at the Fermi level are averaged over about 0.1 eV, so beside a steep edge they take in its tail.", "The rest of the states lies in shells that aren't named, such as most elements' outer s, or in no orbital, as between the atoms. Most metals' empty p shells aren't projected on, so their neighbours' counts and shares take in part of that weight.", "The d shell of La is wide enough to take in part of the neighbours' states, so its weight in the filled states and at the Fermi level can be too high.", "The f shell of La is empty in the free atom, so its count is mixed in from other states, and its weight in the filled states and at the Fermi level depends much on the projection.", "These states are calculated without spin–orbit coupling, which would split Ir 5d and Pt 5d."], "structure": {"cell": {"a": 6.913, "b": 7.52, "c": 12.389, "beta": 122.52}, "sites": [["La", "4e", 0.1298, 0.0436, 0.2608], ["La", "4e", 0.266, 0.6722, 0.0699], ["La", "4e", 0.3969, 0.1938, 0.0618], ["Ir", "2a", 0, 0, 0], ["Pt", "4e", 0.3064, 0.0997, 0.7611], ["N", "2d", 0.5, 0, 0.5]], "relaxed_in": "r²SCAN", "starting_structure": "a calculated one from the Alexandria database"}, "values": {"filled_shells": {"La 5d": {"electrons_per_atom": 2.0, "centre_eV": -2.26, "lower_mark_eV": -3.9, "upper_mark_eV": -0.2}, "La 4f": {"electrons_per_atom": 0.2, "centre_eV": -2.29, "lower_mark_eV": -3.7, "upper_mark_eV": -0.3}, "Ir 5d": {"electrons_per_atom": 8.0, "centre_eV": -2.81, "lower_mark_eV": -3.6, "upper_mark_eV": -2.2}, "Pt 5d": {"electrons_per_atom": 8.9, "centre_eV": -3.43, "lower_mark_eV": -3.9, "upper_mark_eV": -2.8}, "N 2p": {"electrons_per_atom": 4.0, "centre_eV": -2.91, "lower_mark_eV": -3.8, "upper_mark_eV": -1.9}}, "states_at_the_fermi_level_per_eV_per_atom": 0.83, "mean_states_per_eV_per_atom_in_ranges_from_the_fermi_level": {"−1.5 to 0 eV": 0.53, "−0.3 to 0 eV": 0.72, "0 to 0.3 eV": 0.88, "0 to 1.5 eV": 1.08}, "shares_at_the_fermi_level_percent": {"La 5d": 69, "La 4f": 7, "Pt 5d": 3, "Ir 5d": 2, "N 2p": 1, "the rest": 17}, "states_at_the_fermi_level_per_eV_per_atom_of_its_element": {"La 5d": 0.96, "La 4f": 0.091, "Ir 5d": 0.17, "Pt 5d": 0.14, "N 2p": 0.1}}, "ground_state": {"method": "r²SCAN", "program": "our DFT code", "energy_above_hull_meV_per_atom": 45, "magnetic_order": "none"}, "notes_on_the_results": {"notes": ["Within 1.5 eV of the Fermi level the density of states, per eV and atom and averaged over about 0.1 eV, is highest (1.63) at the upper end of that range. Within 1.5 eV of the Fermi level it is lowest (0.032) at the lower end of that range."]}, "run_times": {"this_property": ["Our DFT code, r²SCAN single point with density of states (20 atoms, 100 k-points, 630-point k-mesh for the density of states): 3.5 min on 16 vCPUs (Intel Xeon)."]}}